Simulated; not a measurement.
{"formula": "In8SbAs7", "space_group": "F-43m", "property": "plasma frequency and Fermi velocity", "method": {"name": "r²SCAN+rVV10", "program": "The DFT code and BoltzTraP2 26.3.1", "known_error": "In our tests on 28 metals, its plasma frequencies missed the measured ones by 13% in the median and were mostly too high, most of all in the magnets Fe and FeSn, at 1.7 and 2.6 times the measured."}, "caution": "Some of these results are doubtful; see the notes after them.", "values": {"plasma_frequency_eV": null, "rms_fermi_velocity_1e5_m_per_s": null, "resistivity_times_mean_free_path_1e-16_ohm_m2": null}, "structure": {"cell": {"a": 12.278}, "sites": [["In", "16e", 0.1295, 0.1295, 0.1295], ["In", "16e", 0.6247, 0.6247, 0.6247], ["Sb", "4a", 0, 0, 0], ["As", "4b", 0.5, 0.5, 0.5], ["As", "24g", 0.5005, 0.25, 0.25]], "relaxed_in": "r²SCAN+rVV10", "starting_structure": "an ordered model of a disordered alloy, made by putting other elements into a structure from the Materials Project or the Crystallography Open Database and relaxing it with the learned potential PET-OMat"}, "ground_state": {"method": "r²SCAN+rVV10", "program": "dft", "energy_above_hull_meV_per_atom": 12, "magnetic_order": "none"}, "notes_on_the_results": {"notes": ["BoltzTraP2 interpolated the bands from 56 irreducible k-points. The sums over the Fermi surface are at 300 K, without spin–orbit coupling. The plasma frequency is Drude's, unscreened. All electrons are taken to have one mean free path λ, which isn't calculated. Correlations that make electrons heavier are left out. The figures below failed a check, so they are only a guide, and aren't given as values.", "The plasma frequency is 0.19 eV in all directions. The root-mean-square velocity is 5.34 × 10⁵ m/s.", "The resistivity times λ is 11000 × 10⁻¹⁶ Ω m² in all directions. A product of over 999 isn't given as a value, since it is only rough, and the k-mesh's noise can make it far too low.", "With under 0.02 states per eV and atom at the Fermi level the sums are unsure, since the k-meshes may miss or misjudge such small pockets of carriers. The valence and conduction bands overlap by next to nothing, if at all, so the number of carriers depends strongly on the temperature.", "A plasma frequency under 0.2 eV may be mostly the k-mesh's noise.", "The remaining notes are on the crystal's structure and ground state.", "The ground state's bands, in r²SCAN+rVV10, touch or overlap only slightly, and that functional can close a real gap."]}, "run_times": {"this_property": ["r²SCAN+rVV10 single point with band energies, 5 runs (16 atoms, 5×5×5 k-mesh): from 10 s (bands at 16 k-points) to 55 s (bands at 320 k-points) on 16 vCPUs (AMD EPYC), summing to 2.5 min.", "BoltzTraP2, band interpolation and Boltzmann transport, 3 runs (16 atoms, 4 bands): from 3 s (16 irreducible k-points) to 3 s (56 irreducible k-points) on 4 vCPUs (AMD EPYC), summing to 9 s.", "Together these used 41 vCPU-minutes."]}}